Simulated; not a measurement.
{"formula": "Li2Mn3CrO8", "space_group": "C2/m", "property": "magnetic ordering temperature, exchange couplings and magnons", "method": {"name": "r²SCAN+U (U = 1.7 eV on Mn and 1 eV on Cr) fit to collinear orders' energies, with a classical Monte Carlo", "program": "The DFT code and UppASD 6.0.2", "known_error": "On oxides and fluorides with a U it was mostly too low, and came within a quarter of the measured ordering temperature for 7 of 9 in our first test but only 1 of 11 in a second, where it gave 0.1 to 2 times the measured one, and it was far too high for a ferromagnetic iodide."}, "notes": ["The couplings are from the energies of collinear orders, with the relaxed crystal held. 25 runs were made, in cells of up to 28 atoms. The k-meshes have 64 to 125 points.", "In a ferrimagnet the Curie–Weiss temperature describes only the susceptibility far above the transition, and says little about the transition itself.", "The Curie–Weiss temperature is much rougher than an ordering temperature, and can have the wrong sign where couplings compete.", "A coupling's neighbours are the number of such pairs that an atom of its first site has, on average.", "With a U the couplings and magnons may still be too strong. Classical spins order too low, which can hide that in the temperature.", "An element's sites are numbered as they come in the structure.", "The remaining notes are on the crystal's structure and ground state.", "In our tests on oxides, the gap in r²SCAN with a U missed measured ones by 0.5 eV on average, and was about as often too wide as too narrow.", "r²SCAN+U can choose the wrong magnetic order, or give one to a crystal that really has none."], "caution": "Some of these results are doubtful; see the notes after them.", "structure": {"cell": {"a": 10.078, "b": 5.715, "c": 5.781, "beta": 123.14}, "sites": [["Li", "4i", 0.3865, 0, 0.133], ["Mn", "2a", 0, 0, 0], ["Mn", "4f", 0.25, 0.25, 0.5], ["Cr", "2c", 0, 0, 0.5], ["O", "4i", 0.2367, 0, 0.71], ["O", "4i", 0.2592, 0, 0.2929], ["O", "8j", 0.024, 0.2283, 0.2667]], "relaxed_in": "r²SCAN+U (U = 1.7 eV on Mn and 1 eV on Cr)", "starting_structure": "a guess, made by putting other elements into another crystal's structure, and relaxing or resizing it with learned potentials"}, "values": {"curie_temperature_K": 58, "mean_field_temperature_K": 140, "curie_weiss_temperature_K": 36, "model_keeps_the_order": true, "magnon_bandwidth_meV": 39, "spin_wave_stiffness_meV_Å2": 20, "exchange_stiffness_pJ_per_m": 0.39, "mean_spins_with_what_they_induce_μB": {"Mn1": 4.0, "Mn2": 3.0, "Cr": 3.0}, "chief_couplings": [{"pair": "Mn2–Mn2", "distance_Å": 2.86, "neighbours": 2, "spins": "parallel", "J_meV": 4.4}, {"pair": "Mn2–Mn2", "distance_Å": 5.71, "neighbours": 2, "spins": "parallel", "J_meV": -1.5}, {"pair": "Mn1–Cr", "distance_Å": 2.89, "neighbours": 2, "spins": "opposed", "J_meV": -14.8}, {"pair": "Mn2–Cr", "distance_Å": 2.9, "neighbours": 2, "spins": "opposed", "J_meV": 2.5}, {"pair": "Mn1–Mn2", "distance_Å": 2.96, "neighbours": 4, "spins": "parallel", "J_meV": 8.6}]}, "ground_state": {"method": "r²SCAN+U", "program": "dft", "energy_above_hull_meV_per_atom": 0, "magnetic_order": "ferrimagnetic"}, "notes_on_the_results": {"notes": ["They are fitted to E = −Σ J e·e over pairs of unit vectors, so a positive J favours parallel spins. There are 16 couplings, out to 5.8 Å, which take in those of longer bonds. Of the couplings, 11 are too small to tell from none, and taken as none. The fit has no separate term for 5 bonds within that reach, the shortest at 5.78 Å, so their couplings are either missing or taken in by others. The fit misses the energies by 0.52 meV per spin, where those energies span 33 meV per spin. With only 7 of the couplings it misses by 0.60, so the others may be standing in for something else, and the results are rough.", "All of one atom's couplings add up to: Mn1 +64.0, Mn2 +18.0, Cr +19.6 meV. In such a sum each counts as positive where it favours this order. In the model, parallel spins lie 9.8 meV per spin above this order, with the structure held.", "In the model this order is stable against every small turn, so no spiral, canting or other order lies lower.", "The magnons are from linear spin-wave theory without anisotropy. Their stiffness is the geometric mean of three principal values that run from 6.7 to 110 meV Å².", "With the same couplings, quantum spins that all had one S would have mean-field and Curie–Weiss temperatures (S + 1)/S times as large as these classical ones. But the model's moments differ in size, and if the real spins do too, no such factor holds.", "The remaining notes are on the crystal's structure and ground state.", "In rougher runs, whose k-points may differ, another magnetic order lies only 3.6 meV per Mn or Cr atom above the one that is given, and has a gap in r²SCAN+U that is about 0.4 eV wider."]}, "run_times": {"this_property": ["r²SCAN+U single point, 4 runs (14 atoms, 5×5×5 k-mesh, spin-polarised): 20 to 30 s each on 4 vCPUs (Intel Xeon), summing to 91 s.", "r²SCAN+U single point, 21 runs (spin-polarised): from 10 s (28 atoms, 64 k-points) to 66 s (28 atoms, 75 k-points) on 16 vCPUs, summing to 11 min.", "UppASD, classical Heisenberg Monte Carlo temperature scan with the model's ground state and spin waves (4 spins and 14 couplings per cell, supercells of some thousands of spins): 30 s on 16 vCPUs (Intel Xeon).", "Together these used 3.1 vCPU-hours."]}}